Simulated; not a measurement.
{"formula": "Fe2Ga3", "space_group": "P-3m1", "property": "surface energy and work function", "of": {"face": "(1 1 -2 0)", "termination": "Fe2Ga3, with Fe2Ga3 at 2.07 Å beneath it as cut"}, "method": {"name": "r²SCAN on a slab", "program": "dft", "known_error": "In our r²SCAN tests on four faces of Fe and Ni, work functions were 0.25 to 1.0 eV too low, and Fe's mean surface energy matched measurement; other magnets' are untested."}, "notes": ["The slab was started in the crystal's magnetic order, and no other was tried at the face.", "The surface stress is rough: in our test on one face of a metal, it went from 0.8 to 1.9 N/m with the mesh and the thickness.", "The moments are sizes, for each element's outermost atoms, however deep those lie. Each is within a sphere whose radius is about 0.4 of its atom's shortest bond, so a change in that bond at the face changes the value by that alone.", "The cut breaks 22.6 Fe–Ga (2.45 to 2.77 Å), 16.9 Ga–Ga (2.65 to 3.06 Å) and 5.6 Fe–Fe (2.61 Å) bonds per nm², for the two new faces together.", "The slab is bare and stoichiometric. A learned potential (PET-OMat) chose its cut and starting positions, from which r²SCAN relaxed it. A reconstruction may have been missed, and no other thickness was tried.", "The remaining notes are on the crystal's structure and ground state.", "r²SCAN puts the magnetic metals Cr, Fe and Co too low in energy beside many of their compounds, so one that has been made can seem unstable, most of all where that element is among its competing phases.", "r²SCAN can give a metal moments that are too large, or that the real one lacks, and can choose the wrong order."], "caution": "The crystal's structure or ground state is in some doubt; see the notes after the results.", "values": {"surface_energy_J_per_m2": 1.35, "work_function_eV": 4.62, "tensile_surface_stress_averaged_over_directions_N_per_m": 1.0, "outer_atoms_move_out_from_slab_middle_A": {"Ga": {"least": 0.0, "greatest": 0.27}, "Fe": -0.12}, "moment_within_spheres_of_topmost_atoms_μB": {"Fe": 2.67}, "their_moment_within_spheres_in_the_crystal_μB": {"Fe": 2.44}}, "structure": {"cell": {"a": 4.147, "c": 4.938}, "sites": [["Fe", "2d", "1/3", "2/3", 0.1043], ["Ga", "1a", 0, 0, 0], ["Ga", "2d", "1/3", "2/3", 0.6142]], "relaxed_in": "r²SCAN", "starting_structure": "a calculated one from the Alexandria database", "slab": {"atoms": 50, "thickness_A": 10.4, "surface_cell": {"a": 7.18, "b": 9.88, "gamma": 90.0}}}, "ground_state": {"method": "r²SCAN", "program": "dft", "energy_above_hull_meV_per_atom": 9, "magnetic_order": "antiferromagnetic", "kind_of_order_is_decided_in_this_method": false}, "notes_on_the_results": {"notes": ["The remaining notes are on the crystal's structure and ground state.", "The magnetic order is undecided, since the lowest states are too close to rank with confidence."]}, "run_times": {"this_property": ["The learned potential PET-OMat, first guess at the structure, which DFT may not use (10 atoms): 6 s on 4 vCPUs (AMD EPYC).", "The learned potential PET-OMat, screening and relaxations of candidate slabs, 3 runs (at most 96 atoms): from 70 s (1 face) to 6.3 min (12 faces) on 16 vCPUs (AMD EPYC), summing to 8.9 min.", "r²SCAN relaxation in a fixed cell, 4 runs (spin-polarised, cell with vacuum): from 6 s (30 atoms, 36 k-points, 5 steps) to 14 s (40 atoms, 54 k-points, 7 steps) on one H100 GPU, summing to 33 s.", "r²SCAN single point, 3 runs (spin-polarised, cell with vacuum): from 1.8 min (50 atoms, 48 k-points) to 4.0 min (40 atoms, 112 k-points) on 16 vCPUs, summing to 8.2 min.", "r²SCAN single point, 2 runs (10 atoms, spin-polarised): 1.7 min (1,536 k-points) and 2.0 min (1,596 k-points) on 4 vCPUs (Intel Xeon 6975P-C).", "r²SCAN single point, 2 runs (spin-polarised): 5 s (20 atoms, 784 k-points) and 7 s (30 atoms, 84 k-points, cell with vacuum) on one H100 GPU.", "Together these used 4.8 vCPU-hours and 45 s of an H100.", "These runs were for 4 cuts of its faces together."]}}